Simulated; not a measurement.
{"material": "Pt(001) on HfO₂(210) (polar orthorhombic hafnia structure)", "family": "metal films on oxides and halides", "design": {"metal": "Pt(001)", "substrate": "o-HfO2(210)"}, "interface": "Pt(001) on HfO₂(210) (polar orthorhombic hafnia structure)", "metal_structure": "fcc", "model": "A clean film on a clean face, at 0 K. It is strained to a common cell with at least six of its atoms to a layer, and never to a smaller one or a multiple of that, even where the two lattices match, so it usually meets the face at many different sites. The work of adhesion is the work to part them, or twice the metal's surface energy if that is less. The contact angle follows from it by the Young–Dupré equation.", "method": "r²SCAN+rVV10 with PAW at 450 eV, in the DFT code. The learned potential PET-MAD searched for the face's reconstruction and the film's placing, and DFT relaxed the lowest that it found, with the ceramic's lower half held and the film's outer layers rigid. There is no dipole correction. Each material's crystal and surface energy, and an insulator's band edges, were calculated once beforehand, and aren't among this design's timed runs.", "check_against_measurements": {"summary": "The work of adhesion was compared with published wetting, mostly read at second hand (Harding 1970, Ogino 1973, Li 1992, Gladkikh 2015, and others). Nearly all is of liquid drops, whose works were divided by 0.78, the median ratio of the liquids' measured tensions to the calculated surface energies. On 46 pairs, changes were 0.73 J/m² off, against 0.84 for predicting none, but changes of substrate alone were no better than predicting none, and Fe, Co and Ni on silica came out about 1 J/m² too low. So the least change is supported only for a change of metal. A single contact angle, fitted to all pairs, does better, at 0.60. Pairs that reacted in the laboratory were left out, though some are allowed here, such as Ti on MgO. The angle was not scored, and the height and the barrier are unchecked. Three pairs that were found later, on Y₂O₃ and BaTiO₃, were missed by 0.4 to 0.6 J/m², and leave those figures nearly as they are. Only 16 of the listed crystals were compared, so the rest are unchecked, as are films of Sb, Bi and compounds.", "properties": {"work of adhesion": {"bar": "missed, with an error in a change of 0.73 J/m² where at most 0.45 was allowed, and 73% of signs right where 80% were needed", "least_change_taken_as_resolved": "0.8 J/m²"}}, "failed": {"a work of adhesion's change between two substrates": "an error in a change of 0.68 J/m², against a bar of 0.45 and 0.60 for predicting no change"}}, "known_limit": "The work to part is the strained film's, while the metal's surface energy is the unstrained one. The contact angle, the cap on the work of adhesion and any interface energy therefore mix the two, and may be biased where the strain changes the film's area by over 5%, as it does in this cell. The size of that bias wasn't calculated.", "warnings": ["To fit the cell, the film is strained by over 7% in one direction, far more than a thick film would hold. The work to part is that strained film's, while the metal's surface energy, which sets the contact angle and caps the work of adhesion, is the unstrained one."], "caution": "Some of these results are doubtful; see the notes after them.", "work_of_adhesion_J_per_m2": 1.6, "work_to_part_J_per_m2": 1.6, "work_to_part_before_sides_relax_J_per_m2": 1.98, "work_to_part_by_PET_MAD_J_per_m2": 1.56, "given_back_as_sides_relax_J_per_m2": {"film": 0.03, "ceramic": 0.36}, "contact_angle_degrees": 111, "metal_surface_energy_J_per_m2": 2.5, "ceramic_surface_energy_mean_of_both_faces_J_per_m2": 1.91, "first_layer_above_highest_ceramic_atom_angstrom": 1.97, "first_layer_to_nearest_ceramic_atom": {"Pt–O": {"least_angstrom": 2.01, "mean_angstrom": 2.83, "film_atoms": 8, "film_atoms_near_the_least": 2, "near_means_within_angstrom": 0.35}, "Pt–Hf": {"least_angstrom": 2.71, "mean_angstrom": 3.17, "film_atoms": 8, "film_atoms_near_the_least": 3, "near_means_within_angstrom": 0.35}}, "in_the_top_angstrom_of_a_cell_of_the_bare_face": "4 O and 2 Hf", "area_angstrom2": 57.1, "film_principal_strains": [0.0192, -0.0913], "angle_as_laid_between_film_shortest_in_plane_bond_and_face_shortest_repeat_degrees": 0.0, "k_mesh": [5, 2, 1], "electron_barrier_with_HSE06_edges_eV": 3.65, "ceramic_HSE06_gap_on_its_mesh_eV": 6.14, "barrier_range_over_the_middle_atoms_eV": 1.01, "barrier_definition": "The bulk's HSE06 conduction edge, lined up on the electrostatic potential at the slab's middle atoms, less the slab's r²SCAN+rVV10 Fermi level. The range is the span of those atoms' line-ups. That span is between single sites of a thin, relaxed slab, and isn't the mean's error. In 173 test designs the innermost atoms alone moved the mean by at most about 0.25 eV.", "bulk_HSE06_and_r2SCAN_edges_seconds_on_16_CPUs": 103, "crystals": ["HfO₂ is indexed in Pca21, with a = 5.230 Å, b = 5.018 Å, c = 5.045 Å, as DFT relaxed it. It started from the Materials Project's entry mp-685097, which PET-MAD relaxed first."], "structure_relaxed_by_PET_MAD": {"cell_angstrom": [[0.0, 5.045, 0.0], [-11.317, 0.0, 0.0], [0.0, 0.0, 28.205]], "elements": ["O", "Hf", "Hf", "O", "O", "O", "O", "O", "O", "Hf", "Hf", "O", "O", "Hf", "Hf", "O", "O", "O", "O", "O", "O", "Hf", "Hf", "O", "O", "Hf", "Hf", "O", "O", "O", "O", "O", "O", "Hf", "Hf", "O", "O", "Hf", "Hf", "O", "O", "O", "O", "O", "O", "Hf", "Hf", "O", "Pt", "Pt", "Pt", "Pt", "Pt", "Pt", "Pt", "Pt", "Pt", "Pt", "Pt", "Pt", "Pt", "Pt", "Pt", "Pt", "Pt", "Pt", "Pt", "Pt", "Pt", "Pt", "Pt", "Pt", "Pt", "Pt", "Pt", "Pt", "Pt", "Pt", "Pt", "Pt"], "positions_angstrom": [[-1.118, 0.884, 5.508], [-11.105, 2.067, 6.302], [-5.376, 0.134, 6.146], [-6.917, 1.157, 5.5], [-3.79, 1.349, 6.277], [-3.675, 3.916, 6.505], [-9.489, 0.938, 6.467], [-9.478, 3.449, 6.583], [-6.132, 3.438, 6.861], [-7.842, 2.287, 6.874], [-2.191, 0.112, 7.008], [-0.951, 3.43, 7.223], [-5.636, 0.897, 7.959], [-4.301, 2.605, 7.928], [-9.731, 4.888, 8.193], [-0.27, 0.979, 8.012], [-8.145, 1.214, 8.583], [-8.065, 3.75, 8.79], [-2.804, 1.268, 8.686], [-2.764, 3.77, 8.994], [-10.512, 3.242, 9.258], [-1.077, 2.526, 9.221], [-6.578, 0.004, 9.523], [-5.469, 3.215, 9.529], [-9.97, 0.704, 10.241], [-8.835, 2.468, 10.303], [-2.974, 0.029, 10.58], [-4.856, 0.749, 10.544], [-1.315, 1.269, 10.834], [-1.219, 3.797, 11.071], [-7.31, 1.224, 11.045], [-7.219, 3.743, 11.246], [-3.723, 3.478, 11.795], [-5.57, 2.45, 11.603], [-11.019, -0.008, 11.881], [-9.751, 3.315, 11.904], [-3.092, 0.87, 12.607], [-1.863, 2.583, 12.678], [-7.46, 4.896, 12.895], [-9.264, 0.819, 12.959], [-5.861, 1.047, 13.181], [-5.823, 3.589, 13.349], [-0.407, 1.308, 13.252], [-0.316, 3.787, 13.517], [-8.381, 3.569, 14.218], [-10.091, 2.499, 13.811], [-4.287, 4.779, 13.737], [-2.933, 3.313, 14.265], [-13.973, 3.341, 16.276], [-11.154, 3.414, 16.34], [-8.31, 3.48, 16.256], [-16.847, 3.397, 16.37], [-15.421, 5.802, 16.276], [-12.596, 5.828, 16.267], [-9.778, 5.913, 16.241], [-18.218, 5.877, 16.253], [-15.46, 4.228, 18.655], [-12.661, 4.262, 18.62], [-9.794, 4.265, 18.643], [-6.997, 4.291, 18.624], [-16.843, 1.724, 18.44], [-13.946, 1.744, 18.421], [-11.139, 1.735, 18.427], [-8.344, 1.79, 18.392], [-14.109, 2.962, 20.742], [-11.28, 2.962, 20.742], [-8.45, 2.962, 20.742], [-16.938, 2.962, 20.742], [-14.109, 5.485, 20.742], [-11.28, 5.485, 20.742], [-8.45, 5.485, 20.742], [-16.938, 5.485, 20.742], [-15.524, 4.223, 22.705], [-12.694, 4.223, 22.705], [-9.865, 4.223, 22.705], [-7.036, 4.223, 22.705], [-15.524, 1.701, 22.705], [-12.694, 1.701, 22.705], [-9.865, 1.701, 22.705], [-7.036, 1.701, 22.705]]}, "structure_relaxed_by_DFT": {"cell_angstrom": [[0.0, 5.045, 0.0], [-11.317, 0.0, 0.0], [0.0, 0.0, 28.205]], "elements": ["O", "Hf", "Hf", "O", "O", "O", "O", "O", "O", "Hf", "Hf", "O", "O", "Hf", "Hf", "O", "O", "O", "O", "O", "O", "Hf", "Hf", "O", "O", "Hf", "Hf", "O", "O", "O", "O", "O", "O", "Hf", "Hf", "O", "O", "Hf", "Hf", "O", "O", "O", "O", "O", "O", "Hf", "Hf", "O", "Pt", "Pt", "Pt", "Pt", "Pt", "Pt", "Pt", "Pt", "Pt", "Pt", "Pt", "Pt", "Pt", "Pt", "Pt", "Pt", "Pt", "Pt", "Pt", "Pt", "Pt", "Pt", "Pt", "Pt", "Pt", "Pt", "Pt", "Pt", "Pt", "Pt", "Pt", "Pt"], "positions_angstrom": [[-1.118, 0.884, 5.508], [-11.105, 2.067, 6.302], [-5.376, 0.134, 6.146], [-6.917, 1.157, 5.5], [-3.79, 1.349, 6.277], [-3.675, 3.916, 6.505], [-9.489, 0.938, 6.467], [-9.478, 3.449, 6.583], [-6.132, 3.438, 6.861], [-7.842, 2.287, 6.874], [-2.191, 0.112, 7.008], [-0.951, 3.43, 7.223], [-5.636, 0.897, 7.959], [-4.301, 2.605, 7.928], [-9.731, 4.888, 8.193], [-0.27, 0.979, 8.012], [-8.145, 1.214, 8.583], [-8.065, 3.75, 8.79], [-2.804, 1.268, 8.686], [-2.764, 3.77, 8.994], [-10.512, 3.242, 9.258], [-1.077, 2.526, 9.221], [-6.578, 0.004, 9.523], [-5.469, 3.215, 9.529], [-9.96, 0.69, 10.233], [-8.824, 2.462, 10.285], [-2.964, 0.039, 10.562], [-4.853, 0.746, 10.538], [-1.295, 1.262, 10.819], [-1.214, 3.795, 11.072], [-7.307, 1.224, 11.042], [-7.219, 3.744, 11.252], [-3.72, 3.482, 11.772], [-5.561, 2.454, 11.59], [-11.001, -0.028, 11.859], [-9.778, 3.274, 11.87], [-3.081, 0.885, 12.575], [-1.845, 2.575, 12.658], [-7.44, 4.893, 12.899], [-9.257, 0.776, 12.923], [-5.832, 1.043, 13.143], [-5.808, 3.578, 13.368], [-0.408, 1.279, 13.229], [-0.288, 3.76, 13.542], [-8.372, 3.526, 14.149], [-10.073, 2.45, 13.778], [-4.268, 4.788, 13.699], [-2.905, 3.335, 14.213], [-14.034, 3.36, 16.217], [-11.233, 3.446, 16.191], [-8.384, 3.503, 16.182], [-16.924, 3.32, 16.183], [-15.481, 5.817, 16.203], [-12.638, 5.829, 16.189], [-9.827, 5.921, 16.159], [-18.256, 5.842, 16.17], [-15.497, 4.258, 18.528], [-12.691, 4.299, 18.538], [-9.82, 4.309, 18.529], [-7.016, 4.312, 18.524], [-16.904, 1.783, 18.347], [-14.004, 1.766, 18.328], [-11.206, 1.805, 18.321], [-8.395, 1.81, 18.292], [-14.094, 2.991, 20.636], [-11.264, 2.991, 20.636], [-8.435, 2.991, 20.636], [-16.923, 2.991, 20.636], [-14.094, 5.513, 20.636], [-11.264, 5.513, 20.636], [-8.435, 5.513, 20.636], [-16.923, 5.513, 20.636], [-15.508, 4.252, 22.599], [-12.679, 4.252, 22.599], [-9.85, 4.252, 22.599], [-7.021, 4.252, 22.599], [-15.508, 1.73, 22.599], [-12.679, 1.73, 22.599], [-9.85, 1.73, 22.599], [-7.021, 1.73, 22.599]]}, "notes_on_the_results": {"warnings": ["The first layer's atoms have moved sideways against one another by 0.7 Å in rms, so that layer has turned or rearranged under the rest of the film, and the results are for that structure. In PET-MAD this placing takes 1.56 J/m² to part, against a median of 1.48 for all 16."]}, "run_times": ["search of a film's placings with PET-MAD (80 atoms): 117 s on 16 vCPUs (AMD EPYC).", "r²SCAN+rVV10 relaxation of a slab, 5 runs (32 to 80 atoms): 19 to 289 s each on 16 vCPUs (AMD EPYC, Intel Xeon).", "r²SCAN+rVV10 levels of a slab (80 atoms): 82 s on 16 vCPUs (AMD EPYC)."]}